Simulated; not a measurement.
{"formula": "Cs4Ge(P2S6)2", "space_group": "C2/c", "property": "Bader charges", "method": {"name": "r²SCAN+rVV10, with Bader's analysis of the density", "program": "our DFT code", "known_error": "In our tests on over 100 crystals, our DFT code's and VASP's mean charges of an element differed by 0.01 e in the median, and by about 0.3 e at most, in perchlorates, where our DFT code's match a calculation with all the electrons."}, "notes": ["Sites are numbered by element in the order of the structure's list, and are given only where an element's atoms differ by 0.05 e or more.", "A Bader charge is not an oxidation state: in a salt it's usually smaller, and in an alloy it also counts how the atoms share the space.", "Our own script averages the atoms' charges, and gives any maximum of the density on a bond between two like atoms of a non-metal or metalloid to those atoms.", "The remaining notes are on the crystal's structure and ground state.", "The gap in r²SCAN+rVV10 is typically 20 to 30% too narrow, by our tests."], "structure": {"cell": {"a": 12.556, "b": 8.243, "c": 24.201, "beta": 101.78}, "sites": [["Cs", "8f", 0.0923, 0.0553, 0.1881], ["Cs", "8f", 0.1907, 0.4873, 0.551], ["Ge", "4e", 0, 0.5008, 0.25], ["P", "8f", 0.0839, 0.3156, 0.869], ["P", "8f", 0.1449, 0.4282, 0.3854], ["S", "8f", 0.0471, 0.2952, 0.4211], ["S", "8f", 0.0576, 0.2259, 0.9401], ["S", "8f", 0.0708, 0.3709, 0.6851], ["S", "8f", 0.1382, 0.3514, 0.2976], ["S", "8f", 0.1746, 0.1934, 0.8249], ["S", "8f", 0.201, 0.0593, 0.5766]], "relaxed_in": "r²SCAN+rVV10", "starting_structure": "a calculated one from the Materials Project"}, "values": {"mean_charges_e": {"Cs": 0.84, "Ge": 1.4, "P": 1.49, "S": -0.89}, "charges_of_unlike_sites_e": {"S1": -0.98, "S2": -0.96, "S3": -0.7, "S4": -0.75, "S5": -0.99, "S6": -0.96}, "mean_basin_volumes_Å3": {"Cs": 37.6, "Ge": 12.6, "P": 10.7, "S": 33.7}}, "ground_state": {"method": "r²SCAN+rVV10", "program": "our DFT code", "energy_above_hull_meV_per_atom": 0, "magnetic_order": "none"}, "run_times": {"this_property": ["Our DFT code, r²SCAN+rVV10 single point with Bader charges (42 atoms, 36 k-points): 49 s on 16 vCPUs (AMD EPYC)."]}}